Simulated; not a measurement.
{"material": "amorphous C₆₄B₁₈Si₁₈ at 2.051 g/cm³", "nominal_atomic_percent": {"B": 18.0, "C": 64.0, "Si": 18.0}, "how_its_cells_were_made": "Learned potentials (NEPs) cooled 6 melts of about 100 atoms (starting temperature 3300 to 3800 K) at 7.8 to 120 K/ps, at the stated density. Of several coolings of each, the amorphous one of lowest energy was annealed by the learned potential PET-MAD. The amorphous ones were 5 from NEP89. VASP, in r²SCAN+rVV10 without spin, then relaxed each glass's atoms at 0 K. Springs hindered gas molecules from forming while it was hot. The density is an input. So fast a quench leaves far more dangling bonds than a real film has, and the composition may really crystallise or unmix.", "remarks": ["Some of these results are doubtful; see the notes after them."], "cells": 5, "density": {"method": "It's an input.", "g_per_cm3": 2.05}, "pressure": {"method": "The static pressure at that density, in r²SCAN+rVV10 by our DFT code.", "known_error": "It was within 1.5 GPa of VASP's in 19 films. It depends on the quench, and isn't a prediction of a deposited film's stress.", "gpa": -4.2}, "thermal_conductivity": {"method": "Calculated by the harmonic theory of Allen and Feldman, in r²SCAN+rVV10 without spin, by our plane-wave PAW DFT code. That relaxed each cell's atoms again at its volume, to 0.003 eV/Å, and found its force constants by perturbation theory, at 500 eV and the k-point (¼, ¼, ¼). They were interpolated to 4×4×4 wavevectors. The long-ranged forces of the Born charges are left out in every cell, where the filled and empty levels at that k-point, which may be a defect's, lie within 0.5 eV, and the levels there are smeared by 0.05 eV. A mode's diffusivity sums its couplings to the others by the heat flux, and we gave that sum's delta function a Gaussian's standard deviation of 2 to 2.2 meV, which is four spacings of the lower half of the modes. The modes have Bose–Einstein statistics, and the structure is frozen at every temperature. Anharmonicity, the long free paths of sound waves, any electrons' heat and a film's interfaces are left out.", "known_error": "It failed its check, and can read far too low. For 17 films of silicon nitride, silicon and carbon at room temperature, it gave a median 0.7 of the measured value, and 0.4 to 1.0 for eight in ten. It told them apart no better than one constant does. Hydrogenated silicon came out at a third of the measured value, and a bulk diamond-like carbon at under a tenth. Three carbon films read 0.8 to 1.5 at room temperature, and 0.4 to 0.9 at 100 K.", "numerical_tests": "In tests on ten networks' cells, more k-points moved the value at 300 K by 1% or less, and the Born charges' forces by up to 3%. Twice the atoms raised silicon's by 11%. VASP's force constants, with our own sum, agreed within about 1% in one cell.", "cautions": ["Some of these results are doubtful; see the notes after them."], "at_300_k_w_per_m_k": 1.11, "its_standard_error_over_the_cells": 0.06, "by_cell_at_300_k_w_per_m_k": {"1": 1.05, "2": 1.02, "3": 1.07, "4": 1.07, "5": 1.33}, "thermal_diffusivity_at_300_k_mm2_per_s": 0.645, "by_temperature_w_per_m_k": {"100 K": 0.401, "150 K": 0.645, "200 K": 0.841, "250 K": 0.993, "300 K": 1.11, "400 K": 1.27, "500 K": 1.36, "600 K": 1.43}, "notes_on_the_results": {"cautions": ["In cells 1, 2 and 4, halving or doubling the Gaussian changes the value at 100 K by 12 to 16%."]}}, "minimum_thermal_conductivity": {"method": "Cahill and Pohl's formula, for comparison, with the speeds of sound from Voigt's averages of VASP's r²SCAN+rVV10 elastic constants. For those a learned potential proposed how the ions follow a strain.", "known_error": "For 17 films, the value at 300 K was a median 0.75 of the measured one, and 0.55 to 1.5 for eight in ten. It told them apart no better than one constant does.", "longitudinal_and_transverse_speeds_km_per_s": [9.75, 5.79], "at_300_k_w_per_m_k": 1.5, "at_high_temperature_w_per_m_k": 2.3}, "thermodynamics": {"method": "Our harmonic sums over the same r²SCAN+rVV10 modes of our DFT code, at constant volume.", "known_error": "They weren't checked against measurements. They leave out anharmonicity, expansion, the glass transition and the configurational entropy.", "heat_capacity_j_per_g_k": {"100 K": 0.197, "150 K": 0.373, "200 K": 0.546, "250 K": 0.702, "300 K": 0.839, "400 K": 1.06, "500 K": 1.21, "600 K": 1.32}, "vibrational_entropy_at_300_k_j_per_k_and_mole_of_atoms": 9.1, "zero_point_energy_mev_per_atom": 128.0}, "vibrations": {"method": "Our sums over the same harmonic r²SCAN+rVV10 modes and Allen–Feldman diffusivities of our DFT code, with the cells pooled. A participation ratio is 1 where all atoms share a mode's energy equally.", "known_error": "They weren't checked against measurements. In four cells of various glasses, VASP's wavenumbers agreed within about 5 cm⁻¹ (root mean square). So small a cell describes the lowest band poorly, and overstates a localised mode's participation ratio.", "columns": ["per cent of the modes", "their mean diffusivity in mm²/s", "per cent of the conductivity at 300 K", "their mean participation ratio at Γ"], "by_wavenumber_per_cm": {"0 to 100": [1.3, 2.019, 8.1, 0.16], "100 to 200": [6.2, 1.058, 19.8, 0.33], "200 to 300": [9.2, 0.814, 20.9, 0.36], "300 to 400": [10.4, 0.697, 18.2, 0.4], "400 to 500": [10.3, 0.566, 12.6, 0.42], "500 to 600": [9.7, 0.472, 8.4, 0.43], "600 to 700": [9.7, 0.38, 5.5, 0.4], "700 to 800": [8.5, 0.321, 3.2, 0.33], "800 to 900": [6.3, 0.269, 1.6, 0.25], "900 to 1000": [5.2, 0.227, 0.8, 0.21], "1000 to 1100": [5.1, 0.195, 0.5, 0.2], "1100 to 1200": [4.8, 0.126, 0.2, 0.18], "1200 to 1300": [4.5, 0.081, 0.1, 0.14], "1300 to 1400": [4.3, 0.057, 0.1, 0.12], "1400 to 1500": [2.9, 0.045, 0.0, 0.09], "1500 to 1600": [1.0, 0.023, 0.0, 0.06], "1600 to 1700": [0.2, 0.001, 0.0, 0.02], "1700 to 1800": [0.1, 0.0, 0.0, 0.03], "1800 to 1900": [0.1, 0.0, 0.0, 0.03], "1900 to 2000": [0.2, 0.001, 0.0, 0.02]}}, "notes_on_the_results": {"remarks": ["1 of the 6 melts ended with crystallites or stacked layers, and is left out."]}, "run_times": ["r²SCAN+rVV10 relaxation, perturbation theory and Allen–Feldman sums in our DFT code, 5 runs (100 atoms): 372 to 447 s each on 16 vCPUs (AMD EPYC)."]}